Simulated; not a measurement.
{"formula": "SrCuGa2Al", "space_group": "I-4m2", "property": "Bader charges", "method": {"name": "r²SCAN, with Bader's analysis of the density", "program": "our DFT code", "known_error": "In our tests on over 100 crystals, our DFT code's and VASP's mean charges of an element differed by 0.01 e in the median, and by about 0.3 e at most, in perchlorates, where our DFT code's match a calculation with all the electrons."}, "notes": ["A Bader charge is not an oxidation state: in a salt it's usually smaller, and in an alloy it also counts how the atoms share the space.", "Our own script averages the atoms' charges, and gives any maximum of the density on a bond between two like atoms of a non-metal or metalloid to those atoms.", "Electrons between the atoms, as in an electride, count as an atom's unless the density has a maximum there."], "values": {"mean_charges_e": {"Sr": 1.35, "Cu": -0.39, "Ga": -1.09, "Al": 1.22}, "mean_basin_volumes_Å3": {"Sr": 18.6, "Cu": 18.1, "Ga": 24.9, "Al": 12.1}}, "structure": {"cell": {"a": 4.255, "c": 10.892}, "sites": [["Sr", "2a", 0, 0, 0], ["Cu", "2c", 0, 0.5, 0.25], ["Ga", "4e", 0, 0, 0.3807], ["Al", "2d", 0, 0.5, 0.75]], "relaxed_in": "r²SCAN", "starting_structure": "a calculated one from the Alexandria database"}, "ground_state": {"method": "r²SCAN", "program": "our DFT code", "energy_above_hull_meV_per_atom": 75, "magnetic_order": "none"}, "run_times": {"this_property": ["Our DFT code, r²SCAN single point with Bader charges (5 atoms, 864 k-points): 19 s on 4 vCPUs (AMD EPYC)."]}}